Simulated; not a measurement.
{"formula": "C10H12CdCl2CuN4O7", "space_group": "P-1", "property": "magnetic ground state among collinear orders", "method": {"name": "r²SCAN+rVV10", "program": "dft", "known_error": "On insulators without a U in our tests, it told rightly whether a magnet has a net moment or is an antiferromagnet in 124 of 135, missed measured ordered moments by 0.4 μB on average, and gave an order to 9 of 22 that really have none. Its competing phases and elements may have used any of our builds. Put on one zero, their energies agreed within 0.13 meV per atom in nine of ten, but about one magnetic run in fifty ended in another state."}, "notes": ["The moments are spins alone, and a site's is that within a sphere whose radius is about 0.4 of its atom's shortest bond.", "A label such as O1 counts that element's sites, in the structure's order.", "r²SCAN binds monovalent Cu in oxides too weakly against divalent Cu and the metal, by about 0.1 eV for each Cu atom in our test against measurement. So it makes Cu₂O unstable against CuO and Cu, though the real one is stable.", "This is the lowest state found from 17 collinear starts.", "Without a U, the gap in r²SCAN+rVV10 of a compound with moments on an open d shell can be several times too narrow."], "caution": "Some of these results are doubtful; see the notes after them.", "values": {"magnetic_order": "ferromagnetic", "kind_of_order_is_decided_in_this_method": false, "net_moment_μB_per_formula_unit": 1.0, "magnetisation_T": 0.029, "site_moments_μB": {"Cu": 0.67, "O1": 0.07, "O2": 0.06, "N1": 0.05, "N2": 0.05}}, "structure": {"cell": {"a": 7.021, "b": 10.935, "c": 11.217, "alpha": 68.97, "beta": 89.21, "gamma": 86.3}, "sites": [["Cu", "2i", 0.0997, 0.1855, 0.0438], ["Cd", "2i", 0.4258, 0.343, 0.4675], ["C", "2i", 0.0089, 0.6812, 0.2276], ["C", "2i", 0.1107, 0.5819, 0.3243], ["C", "2i", 0.143, 0.5985, 0.0811], ["C", "2i", 0.1546, 0.6201, 0.9411], ["C", "2i", 0.1787, 0.0252, 0.3176], ["C", "2i", 0.2409, 0.4991, 0.178], ["C", "2i", 0.2677, 0.9152, 0.4109], ["C", "2i", 0.2774, 0.9624, 0.0258], ["C", "2i", 0.2809, 0.942, 0.165], ["C", "2i", 0.3733, 0.8356, 0.2576], ["O", "2i", 0.0493, 0.7167, 0.8685], ["O", "2i", 0.1984, 0.0713, 0.9532], ["O", "2i", 0.2618, 0.5474, 0.9027], ["O", "2i", 0.3591, 0.2907, 0.0299], ["O", "2i", 0.3468, 0.875, 0.9886], ["O", "2i", 0.3801, 0.9381, 0.7294], ["O", "2i", 0.4271, 0.7184, 0.6845], ["N", "2i", 0.0281, 0.6883, 0.1078], ["N", "2i", 0.1856, 0.0366, 0.1961], ["N", "2i", 0.2249, 0.4926, 0.2994], ["N", "2i", 0.3651, 0.822, 0.3809], ["H", "2i", 0.0842, 0.2457, 0.7526], ["H", "2i", 0.1016, 0.5771, 0.4224], ["H", "2i", 0.1039, 0.103, 0.3416], ["H", "2i", 0.26, 0.9031, 0.5109], ["H", "2i", 0.2985, 1.0134, 0.6771], ["H", "2i", 0.3336, 0.4247, 0.1597], ["H", "2i", 0.3438, 0.3835, 0.9753], ["H", "2i", 0.3475, 0.9217, 0.8186], ["H", "2i", 0.3488, 0.6552, 0.7459], ["H", "2i", 0.4117, 0.8012, 0.7021], ["H", "2i", 0.4677, 0.2495, 0.001], ["H", "2i", 0.4557, 0.7605, 0.2334], ["Cl", "2i", 0.157, 0.1865, 0.5376], ["Cl", "2i", 0.3405, 0.4606, 0.627]], "relaxed_in": "r²SCAN+rVV10", "starting_structure": "a measured one from the Crystallography Open Database"}, "ground_state": {"method": "r²SCAN+rVV10", "program": "dft", "energy_above_hull_meV_per_atom": 187}, "notes_on_the_results": {"notes": ["The lowest orders that were compared lie within 1 meV per magnetic atom of each other, so in this method the crystal would order only below about 10 K, if at all, unless other pairs of spins couple more strongly.", "The magnetic order is undecided, since the lowest states are too close to rank with confidence. One of them has opposed spins and no net moment, and the values are for another."]}}